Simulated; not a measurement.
{"formula": "Tl2(SH)Br", "space_group": "P2_1/m", "property": "electric field gradients and quadrupole couplings", "method": {"name": "r²SCAN+rVV10", "program": "dft", "known_error": "In our tests on 74 crystals, 83 quadrupole couplings of various elements lay typically 10% from the measured ones, and within 25% four times in five, though small ones can be far off."}, "notes": ["The gradients are for atoms at rest. Vzz is the tensor's principal value of largest size. A coupling is the size of eQVzz/h, for the isotope's tabulated quadrupole moment Q (Stone, IAEA, INDC(NDS)-0833, 2021). A site's number counts its element's sites in the structure's order.", "Spin–orbit coupling is left out, which can move the gradients at and beside Tl. In our tests it moved some heavy elements' by next to nothing, and Bi's in Bi₂Se₃ by over half.", "We haven't compared a gradient at Tl1 and Tl2 with measurement, so the known error doesn't cover it.", "Our tests had no ²H.", "The remaining notes are on the crystal's structure and ground state.", "Without spin–orbit coupling, the gap in r²SCAN+rVV10 of a halide of Tl or Pb is typically about 10% too narrow.", "With spin–orbit coupling a gap in r²SCAN+rVV10 is usually too narrow, so it needn't be nearer the real one than the gap without."], "caution": "The crystal's structure or ground state is in some doubt; see the notes after the results.", "structure": {"cell": {"a": 6.442, "b": 4.6, "c": 9.246, "beta": 109.22}, "sites": [["Tl", "2e", 0.2664, 0.25, 0.4336], ["Tl", "2e", 0.2823, 0.25, 0.9949], ["H", "2e", 0.5671, 0.25, 0.7743], ["S", "2e", 0.7871, 0.25, 0.8055], ["Br", "2e", 0.76, 0.25, 0.3001]], "relaxed_in": "r²SCAN+rVV10", "starting_structure": "a calculated one, made by putting other elements into a structure from the Materials Project or the Crystallography Open Database and relaxing it with the learned potential PET-OMat"}, "values": {"sites": {"Tl1": {"Vzz_1e21_V_per_m2": 4.91, "asymmetry": 0.31}, "Tl2": {"Vzz_1e21_V_per_m2": 12.7, "asymmetry": 0.09}, "H": {"Vzz_1e21_V_per_m2": 2.14, "asymmetry": 0.02, "isotope": "2H", "quadrupole_coupling_size_MHz": 0.148, "highest_NQR_line_MHz": 0.112}, "S": {"Vzz_1e21_V_per_m2": 15.0, "asymmetry": 0.09, "isotope": "33S", "quadrupole_coupling_size_MHz": 25.2, "highest_NQR_line_MHz": 12.6}, "Br": {"Vzz_1e21_V_per_m2": 6.19, "asymmetry": 0.5, "Vzz_axis": "at 53° to the line to its nearest atom, an H", "isotope": "79Br", "quadrupole_coupling_size_MHz": 46.2, "highest_NQR_line_MHz": 24.1}}}, "ground_state": {"method": "r²SCAN+rVV10", "program": "dft", "energy_above_hull_meV_per_atom": 14, "magnetic_order": "none"}, "notes_on_the_results": {"notes": ["By Löwdin's projections, Br's p orbital along the axis of Vzz holds 1.75 electrons, and the two across it 1.82 each on average. These counts move charge from anions to cations, so they compare only between sites with like neighbours, and to about 0.03 electron. In our tests an imbalance of under 0.2 electron followed the gradient poorly.", "The remaining notes are on the crystal's structure and ground state.", "The crystal's relaxation moved far from the starting structure."]}, "run_times": {"this_property": ["r²SCAN+rVV10 single point with electric field gradients (10 atoms, 150 k-points): 6 s on 16 vCPUs (AMD EPYC).", "r²SCAN+rVV10 single point (10 atoms, 150 k-points): 5 s on 16 vCPUs (AMD EPYC).", "Together these used 2.9 vCPU-minutes."]}}